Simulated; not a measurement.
{"formula": "Cs2NpBr2Cl4", "space_group": "I4/mmm", "property": "band gap", "method": {"name": "HSE06, without phonons or spin–orbit coupling", "program": "dft", "known_error": "We have no test on such magnets, and in our tests on four magnetic dioxides of actinides HSE06 missed the measured gap by 0.3 eV on average."}, "notes": ["Spin–orbit coupling, which is left out, splits a partly filled f shell, and may change this gap markedly.", "Coordinates of k are in the reciprocal axes of the conventional cell.", "The remaining notes are on the crystal's structure and ground state.", "A partly filled 5f shell has several states in r²SCAN, and a calculation can end in one that is up to 0.1 eV per atom above the lowest, with another gap and another ranking of the magnetic orders.", "The ground state's moments on neptunium are the spins alone, without the orbital moments that spin–orbit coupling brings. The real moments on neptunium, and their order, may be quite different, or they may vanish.", "r²SCAN puts the filled 5f levels of neptunium too high and the empty ones too low, so the real gap may be much wider than r²SCAN's, as it was by 1.5 to 2 eV in our tests of three dioxides.", "r²SCAN+rVV10 can choose the wrong magnetic order, or give one to a crystal that really has none."], "caution": "The crystal's structure or ground state is in some doubt; see the notes after the results.", "structure": {"cell": {"a": 7.565, "c": 10.606}, "sites": [["Cs", "4d", 0, 0.5, 0.25], ["Np", "2a", 0, 0, 0], ["Br", "4e", 0, 0, 0.2603], ["Cl", "8h", 0.243, 0.243, 0]], "relaxed_in": "r²SCAN+rVV10", "starting_structure": "a calculated one from the Alexandria database"}, "values": {"band_gap_eV": 3.44, "gap_type": "direct", "valence_top_at": "zone-boundary point k = (0.5, 0, 0.5)", "conduction_bottom_at": "zone-boundary point k = (0.5, 0, 0.5)", "least_direct_gap_eV": 3.44, "band_gap_with_spin_orbit_eV": null}, "ground_state": {"method": "r²SCAN+rVV10", "program": "dft", "energy_above_hull_meV_per_atom": 6, "band_gap_eV": 1.72, "band_gap_with_spin_orbit_eV": 1.61, "magnetic_order": "ferromagnetic", "kind_of_order_is_decided_in_this_method": false}, "notes_on_the_results": {"notes": ["Both edges belong to the majority spin.", "HSE06 with spin–orbit coupling isn't set up here for magnets. The change that the coupling makes in r²SCAN+rVV10 would leave a gap of 3.33 eV, but what it does to this partly filled shell there needn't hold in HSE06.", "The remaining notes are on the crystal's structure and ground state.", "The magnetic order is undecided, since the lowest states are too close to rank with confidence."]}, "run_times": {"this_property": ["HSE06 single point with band energies, 2 runs (9 atoms, 3×3×3 k-mesh, bands at 4 k-points, spin-polarised): 1.7 to 2.3 min each on 16 vCPUs (Intel Xeon).", "PBEsol+U single point, 2 runs (9 atoms, 2×2×2 k-mesh, spin-polarised): 8 s each on 4 vCPUs (Intel Xeon).", "PBEsol+U search for the lowest filling of the orbitals (9 atoms, 2×2×2 k-mesh, spin-polarised, light settings): 55 s on 4 vCPUs (Intel Xeon).", "Together these used 68 vCPU-minutes."]}}